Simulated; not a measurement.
{"formula": "Mn3Pt4Cu", "space_group": "Pmmm", "property": "Bader charges", "method": {"name": "r²SCAN, with Bader's analysis of the density", "program": "our DFT code", "known_error": "In our tests on over 100 crystals, our DFT code's and VASP's mean charges of an element differed by 0.01 e in the median, and by about 0.3 e at most, in perchlorates, where our DFT code's match a calculation with all the electrons."}, "notes": ["Sites are numbered by element in the order of the structure's list, and are given only where an element's atoms differ by 0.05 e or more.", "A Bader charge is not an oxidation state: in a salt it's usually smaller, and in an alloy it also counts how the atoms share the space.", "Our own script averages the atoms' charges, and gives any maximum of the density on a bond between two like atoms of a non-metal or metalloid to those atoms.", "Electrons between the atoms, as in an electride, count as an atom's unless the density has a maximum there.", "The values leave out spin–orbit coupling.", "The remaining notes are on the crystal's structure and ground state.", "r²SCAN can give a metal moments that are too large, or that the real one lacks, and can choose the wrong order.", "r²SCAN's large moments on Mn made several metals' volumes over 5% too large in our tests."], "structure": {"cell": {"a": 3.662, "b": 3.965, "c": 7.934}, "sites": [["Mn", "1a", 0, 0, 0], ["Mn", "2r", 0, 0.5, 0.2551], ["Pt", "1f", 0.5, 0.5, 0], ["Pt", "1h", 0.5, 0.5, 0.5], ["Pt", "2s", 0.5, 0, 0.2509], ["Cu", "1c", 0, 0, 0.5]], "relaxed_in": "r²SCAN", "starting_structure": "a calculated one from the Alexandria database"}, "values": {"mean_charges_e": {"Mn": 0.99, "Pt": -0.81, "Cu": 0.27}, "charges_of_unlike_sites_e": {"Pt1": -0.92, "Pt2": -0.7, "Pt3": -0.81}, "mean_basin_volumes_Å3": {"Mn": 10.0, "Pt": 18.6, "Cu": 10.8}}, "ground_state": {"method": "r²SCAN", "program": "our DFT code", "energy_above_hull_meV_per_atom": 0, "magnetic_order": "ferrimagnetic"}, "run_times": {"this_property": ["Our DFT code, r²SCAN single point with Bader charges (8 atoms, 770 k-points, spin-polarised): 50 s on 16 vCPUs (AMD EPYC)."]}}